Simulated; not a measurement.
{"formula": "Mg2RuO4", "space_group": "P4_122", "property": "relaxed structure and formation energy", "method": {"name": "r²SCAN", "program": "dft", "known_error": "On oxides and halides in our tests, it missed measured formation enthalpies by 0.07 eV per atom and volumes by 1% on average. Its competing phases and elements may have used any of our builds. Put on one zero, their energies agreed within 0.13 meV per atom in nine of ten, but about one magnetic run in fifty ended in another state."}, "notes": ["A learned potential took the relaxation's first steps, and DFT finished it. No distortion of lower symmetry was looked for, except any that an order of spins or orbitals brings, so the crystal may be unstable against one.", "The hull is built from a list of measured and predicted phases of these elements, in the same method. Most of those were relaxed by a learned potential and then loosely by DFT, which in a few left the potential's cell as it was.", "In our tests the cohesive energies of 22 transition metals missed by 0.4 eV per atom on average, and a compound carries its elements' errors in proportion.", "A label such as Mg1 counts that element's sites, in the structure's order.", "The formation energy is relative to hcp Mg, hcp Ru and O₂ molecules.", "Its gap is called direct or indirect in the zone of the magnetic cell, which is twice as large as the crystal's primitive cell and folds its bands.", "The calculation leaves out spin–orbit coupling, which is strong on Ru, and can change or remove the moments, and with them the order and any gap.", "r²SCAN can choose the wrong magnetic order, or give one to a crystal that really has none."], "caution": "Some of these results are doubtful; see the notes after them.", "values": {"formation_energy_eV_per_atom": -2.175, "energy_above_hull_meV_per_atom": 35, "cohesive_energy_eV_per_atom": 5.19, "band_gap_eV": 0.55, "gap_is_direct": false, "least_direct_gap_eV": 0.58, "density_g_per_cm3": 4.69, "volume_Å3_per_atom": 10.82, "magnetic_order": "antiferromagnetic", "kind_of_order_is_decided_in_this_method": true, "net_moment_μB_per_formula_unit": 0.0, "dimensions_of_bonding": 3, "is_polar": false, "nearest_neighbours_Å": {"Mg–O": 1.96, "Ru–O": 1.98}, "neighbours": {"Mg1": "6 O (2 at 2.05, 2 at 2.07 and 2 at 2.09 Å) [MgO₆ octahedron, angles 83 to 100°]", "Mg2": "4 O (2 at 1.96 and 2 at 1.97 Å) [MgO₄ tetrahedron, angles 104 to 115°]", "Ru": "6 O (2 at 1.98, 2 at 2.03 and 2 at 2.04 Å) [RuO₆ octahedron, angles 87 to 94°]", "O1": "3 Mg (1 at 1.97, 1 at 2.05 and 1 at 2.07 Å) and 1 Ru at 1.98 Å", "O2": "2 Mg at 1.96 and 2.09 Å and 2 Ru at 2.03 and 2.04 Å"}, "shortest_distances_of_other_pairs_Å": {"Ru–Ru": 2.91, "Mg–Ru": 3.0, "Mg–Mg": 3.02}, "lowest_mixture_of_other_formulas": [{"formula": "MgO", "space_group": "Fm-3m", "share_of_atoms": 0.571, "formation_energy_eV_per_atom": -2.973, "structure_is_from": "the Materials Project"}, {"formula": "RuO2", "space_group": "P4_2/mnm", "share_of_atoms": 0.429, "formation_energy_eV_per_atom": -1.193, "structure_is_from": "the Materials Project"}], "energy_above_that_mixture_meV_per_atom": 35}, "structure": {"cell": {"a": 6.006, "c": 8.396}, "sites": [["Mg", "4a", 0, 0.2555, 0], ["Mg", "4c", 0.2374, 0.2374, 0.375], ["Ru", "4b", 0.5, 0.2623, 0], ["O", "8d", 0.0352, 0.2616, 0.7546], ["O", "8d", 0.2539, 0.4932, 0.993]], "relaxed_in": "r²SCAN", "before_relaxation": {"source": "a calculated one from the Alexandria database", "space_group": "P4_122", "cell": {"a": 6.075, "c": 8.508}, "sites": [["Mg", "4a", 0, 0.2551, 0], ["Mg", "4c", 0.2384, 0.2384, 0.375], ["Ru", "4b", 0.5, 0.2614, 0], ["O", "8d", 0.0339, 0.261, 0.7548], ["O", "8d", 0.2535, 0.4928, 0.9927]]}}, "notes_on_the_results": {"notes": ["Through its 6 O, Mg1 shares edges with 2 Mg and 4 Ru, and corners with 6 Mg (Mg–O–Mg 118 to 121°). Through its 4 O, Mg2 shares corners with 6 Mg (Mg–O–Mg 118 to 121°) and 6 Ru. Through its 6 O, Ru shares edges with 4 Mg and 2 Ru, and corners with 6 Mg.", "Another structure of this formula, one built by analogy in space group Pbca, lies 43 meV per atom above the crystal.", "Without a U, the gap in r²SCAN of a compound with moments on an open d shell can be several times too narrow."]}, "run_times": {"relaxation_and_ground_state": ["The learned potential PET-MAD, first guess at the structure, which DFT may not use (28 atoms): 12 s on 4 vCPUs (Intel Xeon).", "r²SCAN single point, 3 runs (28 atoms): from 14 s (64 k-points, light settings) to 44 s (64 k-points, spin-polarised, light settings) on 4 vCPUs, summing to 88 s.", "r²SCAN single point, 12 runs (spin-polarised): from 17 s (28 atoms, 64 k-points, light settings) to 2.5 min (56 atoms, 72 k-points) on 16 vCPUs (AMD EPYC), summing to 8.0 min.", "r²SCAN relaxation, 4 runs (spin-polarised): from 26 s (28 atoms, 64 k-points, 6 steps) to 2.3 min (56 atoms, 32 k-points, 9 steps) on 16 vCPUs (AMD EPYC), summing to 6.4 min.", "r²SCAN single point, 2 runs (spin-polarised, light settings): 30 s (28 atoms, 64 k-points) and 40 s (56 atoms, 32 k-points) on 16 vCPUs (AMD EPYC).", "r²SCAN single point with band energies, 2 runs (56 atoms, 90 k-points, spin-polarised): 93 s (bands at 33 k-points) and 1.9 min (bands at 47 k-points) on 16 vCPUs (AMD EPYC).", "Together these used 5.2 vCPU-hours."]}}